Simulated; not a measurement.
{"formula": "KLiWF6", "space_group": "C2/c", "property": "band gap", "method": {"name": "HSE06, without phonons or spin–orbit coupling", "program": "dft", "known_error": "In our one test on a magnet of a 4d or 5d metal HSE06's gap was about 2 eV wider than the measured one, and in 44 magnetic insulators of 3d metals it missed by 0.7 eV on average."}, "notes": ["The least direct gap is taken within one spin.", "Spin–orbit coupling, which is left out, may change this gap.", "An atomic sphere holds only a third to three quarters of a 4d or 5d ion's spin.", "Coordinates of k are in the reciprocal axes of the conventional cell.", "The remaining notes are on the crystal's structure and ground state.", "The gap in r²SCAN+U may be too narrow, but a U on Mo or W can also open a gap in a crystal that is really a metal.", "The magnetic orders were compared without spin–orbit coupling, which is strong on W, and can change which is lowest.", "r²SCAN+U can choose the wrong magnetic order, or give one to a crystal that really has none.", "With a U, an order of the d orbitals can distort a crystal far more than it really does."], "caution": "The crystal's structure or ground state is in some doubt; see the notes after the results.", "values": {"band_gap_eV": 2.18, "gap_type": "indirect", "valence_top_at": "Γ", "conduction_bottom_at": "zone-boundary point k = (0, 1, 0)", "least_direct_gap_eV": 2.22, "least_direct_gap_at": "Γ", "band_gap_with_spin_orbit_eV": null, "sizes_of_the_largest_moments_within_atomic_spheres_μB": {"W": 0.92}}, "structure": {"cell": {"a": 5.464, "b": 9.054, "c": 11.376, "beta": 90.94}, "sites": [["K", "4a", 0, 0, 0], ["Li", "4e", 0, 0.3215, 0.25], ["W", "4e", 0, 0.6643, 0.25], ["F", "8f", 0.137, 0.4981, 0.342], ["F", "8f", 0.1831, 0.1954, 0.8478], ["F", "8f", 0.1888, 0.1757, 0.3426]], "relaxed_in": "r²SCAN+U (U = 3 eV on W)", "starting_structure": "a calculated one from the Alexandria database"}, "ground_state": {"method": "r²SCAN+U", "program": "dft", "energy_above_hull_meV_per_atom": 19, "band_gap_eV": 2.41, "band_gap_with_spin_orbit_eV": 2.42, "magnetic_order": "ferromagnetic", "kind_of_order_is_decided_in_this_method": false}, "notes_on_the_results": {"notes": ["Both edges belong to the majority spin.", "HSE06 with spin–orbit coupling isn't set up here for magnets. The change that the coupling makes in r²SCAN+U would leave a gap of 2.19 eV, but what it does to this partly filled shell there needn't hold in HSE06.", "The remaining notes are on the crystal's structure and ground state.", "The crystal's relaxation began in space group P-31c with 18 atoms in the primitive cell, and didn't keep that symmetry.", "The lowest calculated mixture of competing phases rests on the fitted energy of W, with which that metal's compounds are usually off by 0.1 eV for each of its atoms, and seldom by over 0.3. Alloys and other metal-rich compounds of W are left out in r²SCAN+U, and one of them might lower the mixture.", "The magnetic order is undecided, since the lowest states are too close to rank with confidence."]}, "run_times": {"this_property": ["HSE06 single point with band energies, 2 runs (18 atoms, 30 k-points, bands at 4 k-points, spin-polarised): 26 to 73 s each on 16 vCPUs.", "PBEsol+U single point, 2 runs (18 atoms, 12 k-points, spin-polarised): 6 to 9 s each on 4 vCPUs (Intel Xeon).", "PBEsol+U search for the lowest filling of the orbitals (18 atoms, 12 k-points, spin-polarised, light settings): 53 s on 4 vCPUs (Intel Xeon).", "Together these used 31 vCPU-minutes."]}}